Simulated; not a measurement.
{"formula": "Nb2Mn3Pt4", "space_group": "C2/m", "property": "electric field gradients and quadrupole couplings", "method": {"name": "r²SCAN", "program": "dft", "known_error": "These runs use the DFT code's usual PAW data, as the ground state did."}, "notes": ["The gradients are for atoms at rest. Vzz is the tensor's principal value of largest size. A coupling is the size of eQVzz/h, for the isotope's tabulated quadrupole moment Q (Stone, IAEA, INDC(NDS)-0833, 2021). A site's number counts its element's sites in the structure's order.", "Spin–orbit coupling is left out, which can move the gradients at and beside Pt. In our tests it moved some heavy elements' by next to nothing, and Bi's in Bi₂Se₃ by over half.", "The gradients are those of the magnetic state, whose order, uneven filling of the orbitals or slight distortion can give a site a gradient or an asymmetry that the structure's symmetry forbids. Where it makes a site's atoms differ, the largest is given. An NQR line leaves out the hyperfine field of that order, which would split it.", "The remaining notes are on the crystal's structure and ground state.", "r²SCAN can give a metal moments that are too large, or that the real one lacks, and can choose the wrong order.", "r²SCAN's large moments on Mn made several metals' volumes over 5% too large in our tests."], "caution": "Some of these results are doubtful; see the notes after them.", "values": {"sites": {"Nb": {"Vzz_1e21_V_per_m2": 2.08, "asymmetry": 0.72, "isotope": "93Nb", "quadrupole_coupling_size_MHz": 16.1, "highest_NQR_line_MHz": 2.57}, "Mn1": {"Vzz_1e21_V_per_m2": 1.5, "asymmetry": 0.6, "isotope": "55Mn", "quadrupole_coupling_size_MHz": 12.0, "highest_NQR_line_MHz": 3.39}, "Mn2": {"Vzz_1e21_V_per_m2": 1.61, "asymmetry": 0.55, "isotope": "55Mn", "quadrupole_coupling_size_MHz": 12.8, "highest_NQR_line_MHz": 3.65}, "Pt1": {"Vzz_1e21_V_per_m2": -7.84, "asymmetry": 0.19, "Vzz_axis": "at 46° to its shortest bond (to Mn)"}, "Pt2": {"Vzz_1e21_V_per_m2": 5.08, "asymmetry": 0.45, "Vzz_axis": "along b"}}}, "structure": {"cell": {"a": 8.836, "b": 3.898, "c": 8.44, "beta": 108.07}, "sites": [["Nb", "4i", 0.333, 0, 0.781], ["Mn", "2a", 0, 0, 0], ["Mn", "4i", 0.34, 0, 0.4434], ["Pt", "4i", 0.0112, 0, 0.3359], ["Pt", "4i", 0.3344, 0, 0.1113]], "relaxed_in": "r²SCAN", "starting_structure": "a calculated one from the Alexandria database"}, "ground_state": {"method": "r²SCAN", "program": "dft", "energy_above_hull_meV_per_atom": 94, "magnetic_order": "antiferromagnetic"}, "notes_on_the_results": {"notes": ["By Löwdin's projections in the DFT code, Pt1's d orbitals hold 8.99 electrons, and dxy + dx²−y² − (dxz + dyz)/2 − dz² is −0.04, with z along the axis of Vzz; Pt2's d orbitals hold 8.94 electrons, and dxy + dx²−y² − (dxz + dyz)/2 − dz² is −0.01, with z along the axis of Vzz. These counts move charge from anions to cations, so they compare only between sites with like neighbours, and to about 0.03 electron. A positive imbalance makes Vzz more positive, but uneven p orbitals, which aren't counted, often outweigh it.", "The gradient at Pt1 and Pt2 is what is left of large parts that cancel.", "At Nb, Mn1 and Mn2, a coarser mesh of k-points may change the gradient by up to a quarter, or by 0.04 × 10²¹ V/m² where it is small.", "We haven't compared a gradient at Pt1 and Pt2 with measurement, so the known error doesn't cover it."]}, "run_times": {"this_property": ["r²SCAN single point with electric field gradients (18 atoms, 768 k-points, spin-polarised): 5.8 min on 16 vCPUs (Intel Xeon).", "r²SCAN single point with electric field gradients on a coarser k-mesh as a check (18 atoms, 360 k-points, spin-polarised): 1.8 min on 16 vCPUs (Intel Xeon).", "r²SCAN single point (18 atoms, 360 k-points, spin-polarised): 71 s on 16 vCPUs (AMD EPYC).", "Together these used 2.3 vCPU-hours."]}}